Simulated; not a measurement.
{"formula": "HgZn2Te3", "space_group": "Cc", "property": "point defect", "of": {"defect": "Zn on Hg's site"}, "method": {"name": "DD-RSH-CAM supercell at one k-point, with the atoms held where r²SCAN+rVV10 left them after a search in PBEsol, and corrected for its size", "program": "VASP 6.6.1, with our DFT code for the band gap and the permittivities, and pydefect 0.10.1 for the correction"}, "notes": ["Charges from +2 to −2 were calculated, in a supercell of 48 atoms whose images lie 11.6 Å apart. There, at one mean-value k-point, away from Γ, VASP relaxed 15 defect structures with PBEsol, and then, with r²SCAN+rVV10, the best at each charge that the defect held. A relaxation stops, often at its first step in the second functional, once it is predicted to gain under 4 meV more in the first or 8 meV in the second, and that gain is counted. One that runs out of steps may have up to 50 meV left. The size correction (after Kumagai and Oba) uses a static permittivity of 13.3 to 13.6 by axis.", "An electron that might trap itself beside it wasn't sought. Only the nearest neighbours are listed, so longer bonds may be left out.", "The remaining notes are on the crystal's structure and ground state.", "Without spin–orbit coupling, a narrow gap in r²SCAN+rVV10 of a compound of Sb, Te, Hg or Tl can be too wide as well as too narrow.", "With spin–orbit coupling a gap in r²SCAN+rVV10 is usually too narrow, so it needn't be nearer the real one than the gap without."], "values": {"host_band_gap_eV": 1.79, "stable_charges": [0], "transition_levels": []}, "structure": {"cell": {"a": 7.609, "b": 13.22, "c": 7.603, "beta": 109.23}, "sites": [["Hg", "4a", 0, 0.0868, 0], ["Zn", "4a", 0.0021, 0.2538, 0.5027], ["Zn", "4a", 0.0018, 0.417, 0.0013], ["Te", "4a", 0.1088, 0.418, 0.3689], ["Te", "4a", 0.1344, 0.2604, 0.871], ["Te", "4a", 0.1372, 0.0925, 0.3911]], "relaxed_in": "r²SCAN+rVV10", "starting_structure": "a calculated one from the Alexandria database"}, "ground_state": {"method": "r²SCAN+rVV10", "program": "our DFT code", "energy_above_hull_meV_per_atom": 4, "magnetic_order": "none"}, "notes_on_the_results": {"notes": ["VASP then ran DD-RSH-CAM on one of the defect's structures and on the perfect cell, with the atoms held. Those are the states that were stable in r²SCAN or might become so, and the hybrid hasn't tested any other charge. The valence-band top is the perfect cell's highest level, moved by r²SCAN's step from its k-point to the true top, and the gap of 1.8 eV is DD-RSH-CAM's by our DFT code. These values leave out spin–orbit coupling, which narrows the ground state's gap by 0.26 eV. DD-RSH-CAM's share of exact exchange falls from 100% at short range to 11% at long range, which is the inverse of the crystal's electronic permittivity, and is half way between at 0.4 Å.", "The defect is neutral at every Fermi level, with no level found in the gap. No positive state was found to be stable in the gap. No negative state was found to be stable in the gap.", "Counting from the valence-band top, the study from r²SCAN+rVV10's energies, in HSE06's gap of 1.4 eV, has no level in the gap.", "At a charge of 0, it has 4 Te at 2.67 Å, where Hg had 4 Te at 2.81 Å."], "on_the_method": {"known_error": "This sort of defect wasn't checked systematically, but donors' levels deeper than 0.1 eV were 0.4 eV from measured ones on average, and anion vacancies' 0.2 eV."}}, "run_times": {"this_property": ["Our DFT code, r²SCAN DFPT permittivity and Born charges with their ground state (12 atoms, 4×4×4 k-mesh, further k-points of its own for the field's response): 2.6 min on 16 vCPUs (AMD EPYC).", "Our DFT code, RPA@r²SCAN dielectric matrix at one q-point with its ground state (12 atoms, 1 k-point, 1,506 empty bands, 150 eV screening cutoff): 39 s on 16 vCPUs (AMD EPYC).", "Our DFT code, DD-RSH-CAM single point (12 atoms, 36 k-points): 2.0 min on 16 vCPUs (AMD EPYC).", "Our DFT code, r²SCAN single point, 2 runs (12 atoms): 9 s (3×3×3 k-mesh) and 48 s (5×5×5 k-mesh) on 4 vCPUs.", "Our DFT code, r²SCAN single point with band energies (12 atoms, 4×4×4 k-mesh, bands at 94 k-points): 43 s on 4 vCPUs (Intel Xeon 6975P-C).", "Our DFT code, r²SCAN single point with band energies (12 atoms, 4×4×4 k-mesh, bands at 5 k-points): 3 s on one H100 GPU.", "Our DFT code, HSE06 single point (12 atoms, 36 k-points): 3.5 min on 16 vCPUs (Intel Xeon).", "Our DFT code, r²SCAN single point with band energies (12 atoms, 4×4×4 k-mesh, bands at 4 k-points): 14 s on 4 vCPUs (AMD EPYC 9R45).", "Our DFT code, r²SCAN DFPT Γ-point phonons, permittivity and Born charges with their ground state (12 atoms, 4×4×4 k-mesh, further k-points of its own for the field's response): 18 min on 4 vCPUs (Intel Xeon 6975P-C).", "pydefect, finite-size charge corrections, 12 runs: 2 s each on 4 vCPUs (AMD EPYC), summing to 24 s.", "Its runs, timed or not, include those on the perfect crystal, and the semilocal search for the defect's structures."]}}